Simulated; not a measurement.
{"formula": "NaAgThBr6", "space_group": "P4_2nm", "property": "orbital make-up of the electronic states", "method": {"name": "r²SCAN+rVV10, with Löwdin's projections of the states", "program": "our DFT code", "known_error": "In our tests on 61 crystals, our DFT code and VASP agreed within 0.05 eV on a centre and 1 point on a share nine times in ten, but another choice of orbitals often changes a share by 10 to 60% of itself, and typically moves a centre by 0.1 eV, or by 0.3 for an early metal's d and 0.7 for a metal's p."}, "notes": ["Our DFT code projects the states on free atoms' orbitals, made orthogonal by Löwdin's method, and our own script averages over energy, so counts and shares are approximate.", "A shell's centre is the mean energy of the middle 80% of its filled states, over all its element's atoms, and its marks are the means around their 10% and 90% points. Its count includes its share of the bonds, so a formally empty shell has one too.", "Energies are from the valence-band top, and states are counted down to −12 eV, or −17 for Th 6d and Br 4p. A shell may have gaps between its marks, so its centre is a mean and needn't be a level. Weight in a distant band can pull a mark far out, and the centre too.", "The shares of the highest filled and the lowest empty state are means over any states that are degenerate with them. Those within 0.3 eV can differ, since a flatter band nearby can outweigh that state.", "In reality the 5f states of Th are much changed by spin–orbit coupling and by correlation, which are left out, so their figures are only a rough guide.", "The rest of the states lies in shells that aren't named, such as most elements' outer s, or in no orbital, as between the atoms. Most metals' empty p shells aren't projected on, so their neighbours' counts and shares take in part of that weight.", "The d shell of Th is wide enough to take in part of the neighbours' states, so its weight in the filled states can be too high.", "The f shell of Th is empty in the free atom, so its count is mixed in from other states, and its weight in the filled states depends much on the projection.", "r²SCAN puts the empty f levels of Th too low, so their share of the lowest empty states can be too high.", "These states are calculated without spin–orbit coupling, which would split Br 4p, Th 5f and Th 6d.", "The remaining notes are on the crystal's structure and ground state.", "r²SCAN+rVV10 puts Cu's and Ag's filled d levels too high, so such a compound's gap is typically 1 to 2 eV too narrow, and can close."], "structure": {"cell": {"a": 6.81, "c": 12.613}, "sites": [["Na", "2a", 0, 0, 0], ["Ag", "2a", 0, 0, 0.3332], ["Th", "2a", 0, 0, 0.6642], ["Br", "4c", 0.201, 0.201, 0.4986], ["Br", "4c", 0.2035, 0.2035, 0.8274], ["Br", "4c", 0.2048, 0.2048, 0.1688]], "relaxed_in": "r²SCAN+rVV10", "starting_structure": "a calculated one from the Alexandria database"}, "values": {"filled_shells": {"Ag 4d": {"electrons_per_atom": 9.9, "centre_eV": -1.76, "lower_mark_eV": -3.1, "upper_mark_eV": -0.2}, "Th 6d": {"electrons_per_atom": 2.1, "centre_eV": null, "lower_mark_eV": null, "upper_mark_eV": -1.4}, "Th 5f": {"electrons_per_atom": 0.6, "centre_eV": -1.41, "lower_mark_eV": -2.5, "upper_mark_eV": -0.4}, "Br 4p": {"electrons_per_atom": 5.4, "centre_eV": -1.86, "lower_mark_eV": -3.2, "upper_mark_eV": -0.7}}, "shares_within_0.3_eV_of_the_valence_band_top_percent": {"Br 4p": 54, "Ag 4d": 41, "Th 5f": 2, "Th 6d": 1, "the rest": 2}, "shares_within_0.3_eV_of_the_conduction_band_bottom_percent": {"Th 5f": 84, "Th 6d": 7, "Br 4p": 1, "the rest": 8}, "shares_of_the_highest_filled_state_percent": {"Br 4p": 58, "Ag 4d": 38, "Th 5f": 2, "Th 6d": 1, "the rest": 1}, "shares_of_the_lowest_empty_state_percent": {"Th 6d": 38, "Th 5f": 32, "Br 4p": 2, "the rest": 27}}, "ground_state": {"method": "r²SCAN+rVV10", "program": "our DFT code", "energy_above_hull_meV_per_atom": 42, "magnetic_order": "none"}, "notes_on_the_results": {"notes": ["Part of Th 6d lies far down, among the s bands, which pull its lower mark down to −14.1 eV, and can pull its centre too, which comes out at −3.80 eV, so neither is given as a value."]}, "run_times": {"this_property": ["Our DFT code, r²SCAN+rVV10 single point with density of states (18 atoms, 48 k-points, 320-point k-mesh for the density of states): 74 s on 16 vCPUs (Intel Xeon)."]}}